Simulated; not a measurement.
{"formula": "Na2CdPdCl6", "space_group": "P1", "property": "relaxed structure and formation energy", "method": {"name": "r²SCAN+rVV10", "program": "dft"}, "notes": ["The hull is built from a list of measured and predicted phases of these elements, in the same method. Most of those were relaxed by a learned potential and then loosely by DFT, which in a few left the potential's cell as it was.", "In our tests the cohesive energies of 22 transition metals missed by 0.4 eV per atom on average, and a compound carries its elements' errors in proportion.", "A label such as Na1 counts that element's sites, in the structure's order.", "Our list of phases has no other structure of this formula, so none was compared.", "In our tests on compounds of Rh, Ir, Pd, Pt or Au with oxygen or a halogen, the gap in r²SCAN+rVV10 was typically 30 to 50% narrower than HSE06's, which may itself be too wide."], "caution": "Some of these results are doubtful; see the notes after them.", "structure": {"cell": {"a": 6.373, "b": 6.905, "c": 6.852, "alpha": 63.57, "beta": 65.49, "gamma": 89.38}, "sites": [["Na", "1a", 0, 0, 0], ["Na", "1a", 0.4743, 0.504, 0.015], ["Cd", "1a", 0.7842, 0.4099, 0.4278], ["Pd", "1a", 0.2945, 0.926, 0.4141], ["Cl", "1a", 0.0703, 0.1635, 0.2674], ["Cl", "1a", 0.1962, 0.6975, 0.2832], ["Cl", "1a", 0.381, 0.164, 0.5391], ["Cl", "1a", 0.5461, 0.7126, 0.5338], ["Cl", "1a", 0.695, 0.2139, 0.8596], ["Cl", "1a", 0.8854, 0.633, -0.0119]], "relaxed_in": "r²SCAN+rVV10", "before_relaxation": {"source": "a calculated one from the Alexandria database", "space_group": "P1", "cell": {"a": 6.563, "b": 6.981, "c": 7.037, "alpha": 64.4, "beta": 67.08, "gamma": 88.59}, "sites": [["Na", "1a", 0, 0, 0], ["Na", "1a", 0.4367, 0.4769, 0.0622], ["Cd", "1a", 0.7519, 0.402, 0.4662], ["Pd", "1a", 0.2593, 0.907, 0.447], ["Cl", "1a", 0.0495, 0.1541, 0.2901], ["Cl", "1a", 0.1568, 0.6839, 0.3164], ["Cl", "1a", 0.3574, 0.1429, 0.565], ["Cl", "1a", 0.4737, 0.6689, 0.6023], ["Cl", "1a", 0.6756, 0.2034, 0.8788], ["Cl", "1a", 0.8274, 0.6143, 0.0519]]}}, "values": {"formation_energy_eV_per_atom": -1.439, "energy_above_hull_meV_per_atom": 64, "cohesive_energy_eV_per_atom": 3.03, "band_gap_eV": 1.4, "gap_is_direct": false, "least_direct_gap_eV": 1.53, "density_g_per_cm3": 3.3, "volume_Å3_per_atom": 24.01, "magnetic_order": "none", "dimensions_of_bonding": 3, "is_polar": true, "nearest_neighbours_Å": {"Pd–Cl": 2.32, "Cd–Cl": 2.44, "Na–Cl": 2.67}, "neighbours": {"Na1": "6 Cl (5 at 2.67 to 2.84 and 1 at 3.25 Å) [NaCl₆ octahedron, uneven bonds, angles 72 to 112°]", "Na2": "6 Cl at 2.68 to 3.08 Å [NaCl₆ octahedron, uneven bonds, angles 66 to 113°]", "Cd": "6 Cl at 2.44 to 2.83 Å [CdCl₆ octahedron, uneven bonds, angles 83 to 99°]", "Pd": "6 Cl (4 at 2.32 to 2.33 and 2 at 3.20 to 3.30 Å) [PdCl₄ square]", "Cl1, Cl2 and Cl3": "1 Pd at 2.32 to 2.33 Å, 1 Cd at 2.71 to 2.83 Å and 2 Na at 2.71 to 3.08 Å", "Cl4": "1 Pd at 2.32 Å, 1 Cd at 2.75 Å and 2 Na at 2.77 and 3.25 Å", "Cl5 and Cl6": "1 Cd at 2.44 to 2.48 Å, 2 Na at 2.67 to 2.78 Å and 1 Pd at 3.20 to 3.30 Å"}, "shortest_distances_of_other_pairs_Å": {"Na–Pd": 3.54, "Na–Cd": 3.64}, "lowest_mixture_of_other_formulas": [{"formula": "Na6CdCl8", "space_group": "Fm-3m", "share_of_atoms": 0.5, "formation_energy_eV_per_atom": -2.006, "structure_is_from": "the Materials Project"}, {"formula": "PdCl2", "space_group": "P2_1/c", "share_of_atoms": 0.3, "formation_energy_eV_per_atom": -0.712, "structure_is_from": "the Materials Project"}, {"formula": "CdCl2", "space_group": "R-3m", "share_of_atoms": 0.2, "formation_energy_eV_per_atom": -1.429, "structure_is_from": "the Materials Project"}], "energy_above_that_mixture_meV_per_atom": 64}, "notes_on_the_results": {"notes": ["DFT reaches this structure both by itself and after a learned potential has taken the relaxation's first steps. No distortion of lower symmetry was looked for, except any that an order of spins or orbitals brings, so the crystal may be unstable against one.", "The crystal's relaxation moved far from the starting structure.", "Through its 6 Cl, Na1 shares a face with 1 Cd, edges with 3 Pd, and corners with 6 Na (Na–Cl–Na 108 to 135°) and 3 Cd. Through its 6 Cl, Na2 shares a face with 1 Pd, edges with 3 Cd, and corners with 6 Na (Na–Cl–Na 108 to 135°) and 3 Pd. Through its 6 Cl, Cd shares a face with 1 Na, edges with 3 Na, and corners with 3 Na and 6 Pd. Through its 6 Cl, Pd shares a face with 1 Na, edges with 3 Na, and corners with 3 Na and 6 Cd.", "The formation energy is relative to bcc Na, hcp Cd, fcc Pd (ferromagnetic in r²SCAN+rVV10, unlike the real metal; the moments lower that metal by about 10 meV per Pd atom) and Cl₂ molecules.", "No moments survive from a start with parallel spins.", "The band gap is indirect, from Γ to a point near k = (0.33, 0.5, 0.17). The least direct gap lies at the zone-boundary point k = (0.5, −0.5, 0). Here k is in the reciprocal axes of the conventional cell."], "on_the_method": {"known_error": "On compounds with a large volume per atom in our tests, it missed measured formation enthalpies by 0.06 eV per atom and volumes by 1.7% on average. Its competing phases and elements may have used any of our builds. Put on one zero, their energies agreed within 0.13 meV per atom in nine of ten, but about one magnetic run in fifty ended in another state."}}, "run_times": {"relaxation_and_ground_state": ["The learned potential PET-MAD, first guess at the structure, which DFT may not use (10 atoms): 12 s on 4 vCPUs (Intel Xeon).", "r²SCAN+rVV10 single point, 2 runs (10 atoms): 13 s (48 k-points, spin-polarised) and 15 s (180 k-points) on 16 vCPUs (Intel Xeon).", "r²SCAN+rVV10 single point (10 atoms, 36 k-points, spin-polarised): 19 s on 4 vCPUs (Intel Xeon).", "r²SCAN+rVV10 relaxation, 3 runs (10 atoms): from 7 s (3×3×3 k-mesh, 2 steps) to 14 s (48 k-points, 7 steps) on 16 vCPUs (Intel Xeon), summing to 30 s.", "r²SCAN+rVV10 single point with band energies, 2 runs (10 atoms, 48 k-points): 12 s (bands at 161 k-points) and 16 s (bands at 74 k-points) on 16 vCPUs.", "r²SCAN+rVV10 single point with band energies (10 atoms, 48 k-points, bands at 15 k-points): 16 s on 4 vCPUs (Intel Xeon).", "Together these used 26 vCPU-minutes."]}}